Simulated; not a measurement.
{"formula": "MgAl2S4", "space_group": "Pnma", "property": "Seebeck coefficient against doping and temperature", "of": {"carriers": "electrons"}, "method": {"name": "Boltzmann equation at a constant relaxation time, on HSE06's bands with spin–orbit coupling, as our own script fitted them to its levels and r²SCAN's", "program": "Our DFT code and BoltzTraP2 26.3.1", "known_error": "In our only tests with gaps over 1 eV in r²SCAN, on three oxides and TiCoSb, whose gaps reach 2.2 eV, it fell short of all 14 measured coefficients, typically by a third. Our checks add no k-points between the lines that a note describes, so a value can occasionally be off by several times what they show, above all where many bands cross near an edge, as in a supercell."}, "notes": ["Each mass is that of one parabolic band with as many electrons and the same conductivity or Seebeck coefficient.", "The values without an axis are for grains of all orientations side by side.", "While one sign of carrier conducts, the coefficient depends on how the relaxation time changes with energy, and not on its length. The second set of values has scattering in proportion to the density of states, which in doped crystals missed measurements by more, nearly always falling short, and sometimes had the wrong sign.", "The highest power factor is sought among the dopings of 10¹⁷ to 10²¹ per cm³ that give the coefficient the carriers' own sign, and leave the Fermi level within 0.5 eV of the gap.", "Doping only moves the Fermi level in the static crystal's bands, which is crude at 10²¹ per cm³. Phonon drag and polarons are left out, and whether the crystal can be so doped or so heated isn't calculated.", "The remaining notes are on the crystal's structure and ground state.", "The gap in r²SCAN is typically 20 to 30% too narrow, by our tests."], "caution": "The crystal's structure or ground state is in some doubt; see the notes after the results.", "values": {"net_doping_per_cm3": [1e+18, 1e+19, 1e+20, 1e+21], "seebeck_coefficient_microvolt_per_K": {"300 K": [-513, -316, -133, -32], "600 K": [-592, -395, -202, -68], "900 K": [-644, -446, -251, -100]}, "seebeck_coefficient_with_scattering_by_density_of_states_microvolt_per_K": {"300 K": [-479, -285, -116, null], "600 K": [-562, -364, -172, 0], "900 K": [-599, -401, -204, -22]}, "seebeck_coefficient_by_axis_microvolt_per_K": {"a": {"300 K": [-516, -319, -132, null], "600 K": [-589, -391, -196, -61], "900 K": [-636, -438, -243, -83]}, "b": {"300 K": [-508, -313, -140, -55], "600 K": [-609, -411, -222, -113], "900 K": [-684, -486, -295, -160]}, "c": {"300 K": [-512, -315, -133, -22], "600 K": [-592, -394, -201, -57], "900 K": [-639, -441, -246, -88]}}, "conductivity_over_relaxation_time_1e18_per_ohm_m_s": {"300 K": [0.041, 0.41, 4.1, 37], "600 K": [0.041, 0.41, 4.0, 35], "900 K": [0.039, 0.39, 3.9, 33]}, "conductivity_over_relaxation_time_by_axis_1e18_per_ohm_m_s": {"a": {"300 K": [0.05, 0.5, 5.0, 44], "600 K": [0.049, 0.49, 4.9, 40], "900 K": [0.046, 0.46, 4.5, 36]}, "b": {"300 K": [0.014, 0.14, 1.3, 17], "600 K": [0.014, 0.14, 1.5, 19], "900 K": [0.016, 0.16, 1.6, 20]}, "c": {"300 K": [0.06, 0.6, 5.8, 49], "600 K": [0.058, 0.58, 5.8, 47], "900 K": [0.055, 0.55, 5.5, 43]}}, "fermi_level_above_the_conduction_band_bottom_eV": {"300 K": [-0.09, -0.03, 0.06, 0.33], "600 K": [-0.23, -0.11, 0.03, 0.31], "900 K": [-0.4, -0.21, -0.02, 0.28]}, "conductivity_mass_in_electron_masses": {"300 K": [0.68, 0.68, 0.69, 0.77], "600 K": [0.69, 0.69, 0.7, 0.8], "900 K": [0.72, 0.72, 0.73, 0.85]}, "seebeck_mass_in_electron_masses": {"300 K": [1.2, 1.2, 1.1, 1.1], "600 K": [1.1, 1.1, 1.1, 1.2], "900 K": [1.1, 1.1, 1.1, 1.2]}, "highest_power_factor_over_relaxation_time_1e10_W_per_m_K2_s": {"300 K": 7.3, "600 K": 18, "900 K": null}, "doping_at_that_power_factor_per_cm3": {"300 K": 8e+19, "600 K": 2e+20, "900 K": null}, "seebeck_coefficient_at_that_power_factor_microvolt_per_K": {"300 K": -147, "600 K": -148, "900 K": null}, "gap_of_these_bands_eV": 4.06}, "structure": {"cell": {"a": 12.549, "b": 7.234, "c": 5.925}, "sites": [["Mg", "4c", 0.2347, 0.25, 0.4979], ["Al", "4a", 0, 0, 0], ["Al", "4c", 0.4149, 0.25, 0.91], ["S", "4c", 0.0739, 0.25, 0.7711], ["S", "4c", 0.4158, 0.25, 0.2868], ["S", "8d", 0.158, 0.5048, 0.2396]], "relaxed_in": "r²SCAN", "starting_structure": "a measured one from the Crystallography Open Database"}, "ground_state": {"method": "r²SCAN", "program": "our DFT code", "energy_above_hull_meV_per_atom": 0, "magnetic_order": "none"}, "notes_on_the_results": {"notes": ["The bands are r²SCAN's, corrected by a fit to HSE06's own levels at 35 k-points. Near the edges the fit misses a point that is left out of it by about 6 meV, on average.", "The bands have a gap of 4.06 eV, against a gap of 3.53 eV in r²SCAN with spin–orbit coupling.", "The sums count the calculated bands' states within 1.2 eV of the band edges, with BoltzTraP2's limit on the Fermi function's argument (fd._FD_XMAX) set to 60. For the second set, our script finds the mean squared velocity at each energy in bins of 0.005 meV, on up to eight randomly shifted k-meshes.", "BoltzTraP2 interpolated the bands from 287 k-points that symmetry leaves distinct, and misses further points near the edges by about 3 meV. The crystal's lattice planes lie up to 12.5 Å apart, so each k-point near a band edge was put on a line of 12 across the zone, at right angles to those planes. As a check, the sums were repeated with lines of half as many, and with a Fourier series that is smoother from one line to the next, each time with other random shifts. That changes the given tables of Seebeck coefficients and conductivities by 5% or less, with a coefficient's size taken as at least 86 μV/K and at most 500. Any that it changes by over 5%, or doesn't give, is null, as is an axis's coefficient wherever its conductivity is. So is any mass or power factor that rests on one, or itself changes by over 10%, or whose best doping isn't settled.", "The remaining notes are on the crystal's structure and ground state.", "Only estimates put some other structures of this formula higher, so one may still be lower. They rest on stored DFT results in ABINIT's r²SCAN, shifted by a fit to the scale of our DFT code's r²SCAN. Only the shift depends on structures that a learned potential relaxed."]}, "run_times": {"this_property": ["Our DFT code, r²SCAN+SOC single point with band energies, 8 runs (28 atoms, 16 k-points): from 16 s (bands at 5 k-points) to 6.3 min (bands at 76 k-points) on 16 vCPUs, summing to 13 min.", "Gaussian-process model of a hybrid's correction to the bands, 3 runs: 1 to 2 s each on 4 vCPUs (Intel Xeon), summing to 5 s.", "Our DFT code, HSE06+SOC single point with band energies, 3 runs (28 atoms, 8 k-points, light settings): from 2.6 min to 3.0 min (both of those: bands at 9 k-points) on 32 vCPUs (AMD EPYC), summing to 8.5 min.", "BoltzTraP2, band interpolation and Boltzmann transport, 3 runs (28 atoms, 24 bands): from 19 s (287 irreducible k-points) to 25 s (194 irreducible k-points) on 4 vCPUs (AMD EPYC), summing to 65 s.", "Together these used 8.0 vCPU-hours."]}}